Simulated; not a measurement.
{"formula": "CaZnF4", "space_group": "I4_1/amd", "property": "infrared spectrum", "method": {"name": "r²SCAN, from the harmonic vibrations at Γ and the Born charges", "program": "dft", "known_error": "In our tests of r²SCAN on 200 measured infrared and Raman lines of 41 crystals, half of the frequencies were within 1.6% and nine in ten within 7%, soft ones worst, but no intensity was compared with a measurement."}, "notes": ["By symmetry, the optical modes are 2A1g + 4B1g + B2g + 5Eg, seen in Raman spectra alone; 3A2u + 4Eu, seen in infrared spectra alone; and A1u + A2g + B1u + 2B2u, seen in neither.", "Only a few kinds of bond are examined in naming a mode's motion, so it may also stretch others.", "The lines are at their harmonic, transverse frequencies. Stability away from Γ wasn't calculated. Intensities are areas, averaged over directions and for a mole of the formula as it's written. A relative one has the largest as 100, and is null where symmetry forbids the line. Brackets give the direction of the field that is absorbed. Only the main shares of the kinetic energy are given.", "The remaining notes are on the crystal's structure and ground state.", "The gap of a halide in r²SCAN is typically 25 to 35% too narrow, by our tests."], "caution": "Some of these results are doubtful; see the notes after them.", "values": {"infrared_active_lines": 7, "strongest_line_cm-1": 437, "its_intensity_km_per_mol": 502, "total_intensity_km_per_mol": 1396, "highest_polar_longitudinal_frequency_cm-1": 583, "lines": [{"frequency_cm-1": 24, "symmetry": "B1u", "relative_intensity": null, "raman_active": false, "kinetic_energy": "F 100%", "motion": "turns ZnF₄ groups"}, {"frequency_cm-1": 54, "symmetry": "B2g", "relative_intensity": null, "raman_active": true, "kinetic_energy": "F 100%", "motion": "bends ZnF₄ groups"}, {"frequency_cm-1": 76, "symmetry": "Eg", "relative_intensity": null, "raman_active": true, "kinetic_energy": "Zn 51%, F 45%", "motion": "shifts ZnF₄ groups"}, {"frequency_cm-1": 84, "symmetry": "A2g", "relative_intensity": null, "raman_active": false, "kinetic_energy": "F 100%", "motion": "turns ZnF₄ groups"}, {"frequency_cm-1": 105, "symmetry": "Eg", "relative_intensity": null, "raman_active": true, "kinetic_energy": "F 71%, Zn 19%", "motion": "turns ZnF₄ groups"}, {"frequency_cm-1": 108, "symmetry": "Eu (⊥ c)", "relative_intensity": 31, "raman_active": false, "kinetic_energy": "F 62%, Zn 38%", "motion": "bends ZnF₄ groups"}, {"frequency_cm-1": 150, "symmetry": "B1g", "relative_intensity": null, "raman_active": true, "kinetic_energy": "Zn 41%, Ca 41%, F 18%", "motion": "shifts ZnF₄ groups"}, {"frequency_cm-1": 173, "symmetry": "Eu (⊥ c)", "relative_intensity": 3, "raman_active": false, "kinetic_energy": "F 88%", "motion": "turns ZnF₄ groups"}, {"frequency_cm-1": 184, "symmetry": "A1u", "relative_intensity": null, "raman_active": false, "kinetic_energy": "F 100%", "motion": "bends ZnF₄ groups"}, {"frequency_cm-1": 199, "symmetry": "B1g", "relative_intensity": null, "raman_active": true, "kinetic_energy": "Ca 58%, Zn 22%, F 20%"}, {"frequency_cm-1": 199, "symmetry": "A2u (∥ c)", "relative_intensity": 59, "raman_active": false, "kinetic_energy": "Ca 51%, F 49%"}, {"frequency_cm-1": 216, "symmetry": "Eg", "relative_intensity": null, "raman_active": true, "kinetic_energy": "F 84%", "motion": "bends ZnF₄ groups"}, {"frequency_cm-1": 228, "symmetry": "A1g", "relative_intensity": null, "raman_active": true, "kinetic_energy": "F 100%", "motion": "bends ZnF₄ groups"}, {"frequency_cm-1": 249, "symmetry": "Eu (⊥ c)", "relative_intensity": 46, "raman_active": false, "kinetic_energy": "Ca 63%, F 24%"}, {"frequency_cm-1": 273, "symmetry": "A2u (∥ c)", "relative_intensity": 0, "raman_active": false, "kinetic_energy": "Zn 38%, F 35%, Ca 27%", "motion": "bends ZnF₄ groups"}, {"frequency_cm-1": 284, "symmetry": "Eg", "relative_intensity": null, "raman_active": true, "kinetic_energy": "Ca 83%"}, {"frequency_cm-1": 288, "symmetry": "B2u", "relative_intensity": null, "raman_active": false, "kinetic_energy": "F 100%", "motion": "bends ZnF₄ groups"}, {"frequency_cm-1": 299, "symmetry": "B1g", "relative_intensity": null, "raman_active": true, "kinetic_energy": "F 84%, Zn 16%", "motion": "bends ZnF₄ groups"}, {"frequency_cm-1": 437, "symmetry": "Eu (⊥ c)", "relative_intensity": 100, "raman_active": false, "kinetic_energy": "F 84%", "motion": "stretches Zn–F antisymmetrically"}, {"frequency_cm-1": 479, "symmetry": "Eg", "relative_intensity": null, "raman_active": true, "kinetic_energy": "F 89%", "motion": "stretches Zn–F antisymmetrically"}, {"frequency_cm-1": 519, "symmetry": "A2u (∥ c)", "relative_intensity": 39, "raman_active": false, "kinetic_energy": "F 75%, Zn 25%", "motion": "stretches Zn–F antisymmetrically"}, {"frequency_cm-1": 527, "symmetry": "B2u", "relative_intensity": null, "raman_active": false, "kinetic_energy": "F 100%", "motion": "stretches Zn–F symmetrically"}, {"frequency_cm-1": 547, "symmetry": "B1g", "relative_intensity": null, "raman_active": true, "kinetic_energy": "F 78%, Zn 21%", "motion": "stretches Zn–F antisymmetrically"}, {"frequency_cm-1": 555, "symmetry": "A1g", "relative_intensity": null, "raman_active": true, "kinetic_energy": "F 100%", "motion": "stretches Zn–F symmetrically"}]}, "structure": {"origin_choice": 2, "cell": {"a": 7.161, "c": 6.854}, "sites": [["Ca", "4a", 0, 0.75, 0.125], ["Zn", "4b", 0, 0.25, 0.375], ["F", "16h", 0, 0.0639, 0.1788]], "relaxed_in": "r²SCAN", "starting_structure": "a calculated one from the Alexandria database"}, "ground_state": {"method": "r²SCAN", "program": "dft", "energy_above_hull_meV_per_atom": 79, "magnetic_order": "none"}, "notes_on_the_results": {"notes": ["The Born charges, as means over directions and each element's atoms, are 2.39 for Ca, 1.97 for Zn and −1.09 for F. A line's dipole needn't follow from the mean Born charges, since their principal values run from −1.54 to −0.69 for F.", "The lowest vibration at Γ, at 24 cm⁻¹, is too near zero to tell whether the crystal would distort.", "The remaining notes are on the crystal's structure and ground state.", "Another structure of this formula, a measured one (COD 1529060) in space group I4_1/a, lies 66 meV per atom below the crystal."]}, "run_times": {"this_property": ["r²SCAN DFPT Γ-point phonons, permittivity and Born charges with their ground state (12 atoms, 4×4×4 k-mesh, further k-points of its own for the field's response): 17 s on 16 vCPUs (Intel Xeon)."]}}